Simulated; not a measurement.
{"formula": "MnTe2", "space_group": "Pnnm", "property": "electric field gradients and quadrupole couplings", "method": {"name": "r²SCAN", "program": "dft", "known_error": "In our tests on 74 crystals, none a known magnet or with a U, 83 quadrupole couplings lay typically 10% from the measured ones, but small ones can be far off, and in four salts with nearly degenerate d orbitals Fe's Mössbauer splittings were mostly 1.6 to 3 times too large."}, "notes": ["The gradients are for atoms at rest. Vzz is the tensor's principal value of largest size. A coupling is the size of eQVzz/h, for the isotope's tabulated quadrupole moment Q (Stone, IAEA, INDC(NDS)-0833, 2021).", "Spin–orbit coupling is left out, which can move the gradients at and beside Te. In our tests it moved some heavy elements' by next to nothing, and Bi's in Bi₂Se₃ by over half.", "The gradients are those of the magnetic state, whose order, uneven filling of the orbitals or slight distortion can give a site a gradient or an asymmetry that the structure's symmetry forbids. Where it makes a site's atoms differ, the largest is given. An NQR line leaves out the hyperfine field of that order, which would split it.", "The remaining notes are on the crystal's structure and ground state.", "r²SCAN can give a metal moments that are too large, or that the real one lacks, and can choose the wrong order.", "r²SCAN's large moments on Mn made several metals' volumes over 5% too large in our tests."], "caution": "Some of these results are doubtful; see the notes after them.", "structure": {"cell": {"a": 5.734, "b": 6.958, "c": 4.287}, "sites": [["Mn", "2a", 0, 0, 0], ["Te", "4g", 0.1937, 0.3785, 0]], "relaxed_in": "r²SCAN", "starting_structure": "a calculated one from the Materials Cloud three-dimensional crystals database, as copied in the data set Massive Atomic Diversity"}, "values": {"sites": {"Mn": {"Vzz_1e21_V_per_m2": 0.91, "asymmetry": 0.53, "Vzz_axis": "at 75° to its shortest bond (to Te)", "isotope": "55Mn", "quadrupole_coupling_size_MHz": 7.29, "highest_NQR_line_MHz": 2.08}, "Te": {"Vzz_1e21_V_per_m2": 66.1, "asymmetry": 0.13}}}, "ground_state": {"method": "r²SCAN", "program": "dft", "energy_above_hull_meV_per_atom": 26, "magnetic_order": "antiferromagnetic"}, "notes_on_the_results": {"notes": ["By Löwdin's projections, Mn's d orbitals hold 5.41 electrons, and dxy + dx²−y² − (dxz + dyz)/2 − dz² is +0.04, with z along the axis of Vzz. These counts move charge from anions to cations, so they compare only between sites with like neighbours, and to about 0.03 electron. A positive imbalance makes Vzz more positive, but uneven p orbitals, which aren't counted, often outweigh it.", "At Te, a coarser mesh of k-points may change the gradient by up to a quarter, or by 0.04 × 10²¹ V/m² where it is small.", "The remaining notes are on the crystal's structure and ground state.", "The crystal lies 26 meV per atom above another structure of this formula, a measured one (COD 1011352) in space group Pa-3."]}, "run_times": {"this_property": ["r²SCAN single point with electric field gradients, 2 runs (6 atoms, spin-polarised): 69 s (1,056 k-points) and 2.0 min (2,376 k-points) on 16 vCPUs (AMD EPYC).", "r²SCAN single point (6 atoms, 480 k-points, spin-polarised): 21 s on 16 vCPUs (AMD EPYC).", "Together these used 57 vCPU-minutes."]}}